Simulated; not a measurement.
{"formula": "Na4CrO4", "space_group": "P-1", "property": "electric field gradients and quadrupole couplings", "method": {"name": "r²SCAN+U (U = 1 eV on Cr)", "program": "dft", "known_error": "In our tests on 74 crystals, none a known magnet or with a U, 83 quadrupole couplings lay typically 10% from the measured ones, but small ones can be far off, and in four salts with nearly degenerate d orbitals Fe's Mössbauer splittings were mostly 1.6 to 3 times too large."}, "notes": ["The gradients are for atoms at rest. Vzz is the tensor's principal value of largest size. A coupling is the size of eQVzz/h, for the isotope's tabulated quadrupole moment Q (Stone, IAEA, INDC(NDS)-0833, 2021). A site's number counts its element's sites in the structure's order.", "The gradients are those of the magnetic state, whose order, uneven filling of the orbitals or slight distortion can give a site a gradient or an asymmetry that the structure's symmetry forbids. Where it makes a site's atoms differ, the largest is given. An NQR line leaves out the hyperfine field of that order, which would split it.", "The remaining notes are on the crystal's structure and ground state.", "In our tests on oxides, the gap in r²SCAN with a U missed measured ones by 0.5 eV on average, and was about as often too wide as too narrow.", "r²SCAN+U can choose the wrong magnetic order, or give one to a crystal that really has none."], "caution": "Some of these results are doubtful; see the notes after them.", "values": {"sites": {"Na1": {"Vzz_1e21_V_per_m2": 1.46, "asymmetry": 0.27, "Vzz_axis": "towards a neighbouring O", "isotope": "23Na", "quadrupole_coupling_size_MHz": 3.68, "highest_NQR_line_MHz": 1.86}, "Na2": {"Vzz_1e21_V_per_m2": -1.03, "asymmetry": 0.55, "Vzz_axis": "towards a neighbouring O", "isotope": "23Na", "quadrupole_coupling_size_MHz": 2.59, "highest_NQR_line_MHz": 1.36}, "Na3": {"Vzz_1e21_V_per_m2": -1.31, "asymmetry": 0.68, "Vzz_axis": "at 36° to its shortest bond (to O)", "isotope": "23Na", "quadrupole_coupling_size_MHz": 3.28, "highest_NQR_line_MHz": 1.76}, "Na4": {"Vzz_1e21_V_per_m2": 1.72, "asymmetry": 0.45, "Vzz_axis": "at 81° to its shortest bond (to O)", "isotope": "23Na", "quadrupole_coupling_size_MHz": 4.32, "highest_NQR_line_MHz": 2.23}, "Cr": {"Vzz_1e21_V_per_m2": -1.0, "asymmetry": 0.93, "isotope": "53Cr", "quadrupole_coupling_size_MHz": 3.62, "highest_NQR_line_MHz": 2.05}, "O1": {"Vzz_1e21_V_per_m2": 4.6, "asymmetry": 0.1, "isotope": "17O", "quadrupole_coupling_size_MHz": 2.84, "highest_NQR_line_MHz": 0.852}, "O2": {"Vzz_1e21_V_per_m2": 4.69, "asymmetry": 0.16, "isotope": "17O", "quadrupole_coupling_size_MHz": 2.91, "highest_NQR_line_MHz": 0.867}, "O3": {"Vzz_1e21_V_per_m2": 4.31, "asymmetry": 0.1, "isotope": "17O", "quadrupole_coupling_size_MHz": 2.67, "highest_NQR_line_MHz": 0.8}, "O4": {"Vzz_1e21_V_per_m2": 3.33, "asymmetry": 0.22, "isotope": "17O", "quadrupole_coupling_size_MHz": 2.06, "highest_NQR_line_MHz": 0.613}}}, "structure": {"cell": {"a": 5.67, "b": 5.671, "c": 8.577, "alpha": 81.13, "beta": 71.39, "gamma": 68.27}, "sites": [["Na", "2i", 0.0203, 0.266, 0.4335], ["Na", "2i", 0.1044, 0.7333, 0.1814], ["Na", "2i", 0.2588, 0.2459, 0.0134], ["Na", "2i", 0.4483, 0.2411, 0.6025], ["Cr", "2i", 0.344, 0.7202, 0.7565], ["O", "2i", 0.1379, 0.5292, 0.8034], ["O", "2i", 0.2047, 0.9727, 0.6229], ["O", "2i", 0.3372, 0.4725, 0.3614], ["O", "2i", 0.3497, 0.8475, 0.9293]], "relaxed_in": "r²SCAN+U (U = 1 eV on Cr)", "starting_structure": "a calculated one from the Materials Project"}, "ground_state": {"method": "r²SCAN+U", "program": "dft", "energy_above_hull_meV_per_atom": 0, "magnetic_order": "ferromagnetic", "kind_of_order_is_decided_in_this_method": false}, "notes_on_the_results": {"notes": ["Where the asymmetry is near 1, Vzz's sign and axis say little.", "The remaining notes are on the crystal's structure and ground state.", "The magnetic order is undecided, since the lowest states are too close to rank with confidence.", "The gap depends on the order: in r²SCAN+U and on the same k-points, another state, with opposed spins and no net moment, has a gap that is 0.12 eV wider.", "The electrons with a U may settle in several states, and this is the lowest that a search found in this cell."]}, "run_times": {"this_property": ["r²SCAN+U single point with electric field gradients (18 atoms, 168 k-points, spin-polarised): 36 s on 16 vCPUs (AMD EPYC)."]}}